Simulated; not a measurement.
{"formula": "BaMg9Au3", "space_group": "C2/m", "property": "relaxed structure and formation energy", "method": {"name": "r²SCAN", "program": "our DFT code", "known_error": "On alloys and other crystals with few anions or none in our tests, it missed measured formation enthalpies by 0.05 eV per atom and volumes by 1.5% on average. Its competing phases and elements may have used any of our builds. Put on one zero, their energies agreed within 0.13 meV per atom in nine of ten, but about one magnetic run in fifty ended in another state."}, "notes": ["A learned potential took the relaxation's first steps, and DFT finished it. No distortion of lower symmetry was looked for, except any that an order of spins or orbitals brings, so the crystal may be unstable against one.", "The values with spin–orbit coupling rest on a further run, with no atom moved. All the others leave it out. In our tests on six compounds, our DFT code and VASP differed by 0.01 eV per atom on average in the coupling's effect on the formation energy.", "The hull is built from a list of measured and predicted phases of these elements, in the same method. Most of those were relaxed by a learned potential and then loosely by DFT, which in a few left the potential's cell as it was.", "In our tests the cohesive energies of 22 transition metals missed by 0.4 eV per atom on average, and a compound carries its elements' errors in proportion.", "The states at the Fermi level are averaged over about 0.1 eV.", "A label such as Mg1 counts that element's sites, in the structure's order.", "The formation energy is relative to bcc Ba, hcp Mg and fcc Au.", "Our list of phases has no other structure of this formula, so none was compared."], "values": {"formation_energy_eV_per_atom": -0.335, "energy_above_hull_meV_per_atom": 86, "cohesive_energy_eV_per_atom": 2.47, "band_gap_eV": 0.0, "states_at_fermi_level_per_eV_per_atom": 0.46, "unenhanced_sommerfeld_coefficient_mJ_per_K2_per_mol_of_atoms": 1.09, "density_g_per_cm3": 5.49, "volume_Å3_per_atom": 22.05, "magnetic_order": "none", "formation_energy_with_spin_orbit_eV_per_atom": -0.345, "band_gap_with_spin_orbit_eV": 0.0, "states_at_fermi_level_with_spin_orbit_per_eV_per_atom": 0.45, "dimensions_of_bonding": 3, "is_polar": false, "nearest_neighbours_Å": {"Mg–Au": 2.81, "Au–Au": 2.82, "Ba–Mg": 3.54}, "neighbours": {"Ba": "14 Mg at 3.54 to 3.69 Å and 6 Au (2 at 3.84 and 4 at 3.91 Å)", "Mg1": "2 Au at 2.82 Å, 8 Mg (4 at 3.04 and 4 at 3.13 Å) and 2 Ba at 3.69 Å [icosahedron]", "Mg2": "3 Au (1 at 2.81, 1 at 2.87 and 1 at 2.89 Å), 7 Mg at 3.04 to 3.32 Å and 2 Ba at 3.60 and 3.64 Å [distorted icosahedron]", "Mg3": "3 Au (1 at 2.91, 1 at 2.94 and 1 at 3.28 Å), 9 Mg at 3.04 to 3.46 Å and 1 Ba at 3.54 Å", "Au1": "10 Mg (4 at 2.81, 2 at 2.82 and 4 at 3.28 Å) and 2 Ba at 3.84 Å [icosahedron]", "Au2": "2 Au at 2.82 Å, 8 Mg at 2.87 to 2.94 Å and 2 Ba at 3.91 Å [icosahedron]"}, "lowest_mixture_of_other_formulas": [{"formula": "BaMg4Au2", "space_group": "P4_2/mnm", "share_of_atoms": 0.436, "formation_energy_eV_per_atom": -0.519, "structure_is_from": "Alexandria"}, {"formula": "Mg3Au", "space_group": "P6_3cm", "share_of_atoms": 0.425, "formation_energy_eV_per_atom": -0.434, "structure_is_from": "the Materials Project"}, {"formula": "Ba2Mg17", "space_group": "R-3m", "share_of_atoms": 0.139, "formation_energy_eV_per_atom": -0.068, "structure_is_from": "the Materials Project"}], "energy_above_that_mixture_meV_per_atom": 86}, "structure": {"cell": {"a": 5.645, "b": 14.567, "c": 7.373, "beta": 109.02}, "sites": [["Ba", "2a", 0, 0, 0], ["Mg", "2c", 0, 0, 0.5], ["Mg", "8j", 0.0905, 0.386, 0.2216], ["Mg", "8j", 0.1504, 0.1812, 0.3379], ["Au", "2d", 0, 0.5, 0.5], ["Au", "4e", 0.25, 0.25, 0]], "relaxed_in": "r²SCAN", "before_relaxation": {"source": "a calculated one from the Alexandria database", "space_group": "C2/m", "cell": {"a": 5.696, "b": 14.436, "c": 7.613, "beta": 111.34}, "sites": [["Ba", "2a", 0, 0, 0], ["Mg", "2c", 0, 0, 0.5], ["Mg", "8j", 0.0971, 0.3871, 0.2164], ["Mg", "8j", 0.1694, 0.1796, 0.3398], ["Au", "2d", 0, 0.5, 0.5], ["Au", "4e", 0.25, 0.25, 0]]}}, "notes_on_the_results": {"notes": ["No moments survive from a start with parallel spins."]}, "run_times": {"relaxation_and_ground_state": ["The learned potential PET-MAD, first guess at the structure, which DFT may not use (13 atoms): 15 s on 4 vCPUs (AMD EPYC).", "Our DFT code, r²SCAN single point, 2 runs (13 atoms): 10 s (120 k-points, light settings) and 17 s (36 k-points, spin-polarised) on 4 vCPUs (AMD EPYC).", "Our DFT code, r²SCAN single point, 2 runs (13 atoms): 11 s (120 k-points, spin-polarised, light settings) and 15 s (375 k-points) on 16 vCPUs (AMD EPYC).", "Our DFT code, r²SCAN relaxation, 2 runs (13 atoms): 21 s (160 k-points, 7 steps) and 30 s (375 k-points, 4 steps) on 16 vCPUs (AMD EPYC).", "Our DFT code, r²SCAN single point with band energies (13 atoms, 192 k-points, bands at 243 k-points): 20 s on 16 vCPUs (AMD EPYC).", "Our DFT code, r²SCAN single point with density of states (13 atoms, 80 k-points, 640-point k-mesh for the density of states): 16 s on 16 vCPUs (AMD EPYC).", "Our DFT code, r²SCAN+SOC single point with density of states (13 atoms, 80 k-points, 640-point k-mesh for the density of states): 49 s on 16 vCPUs (AMD EPYC).", "Together these used 46 vCPU-minutes."]}}